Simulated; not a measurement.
{"conductor": "Ag (fcc)", "boundary": "Σ43 (335)[1-10] symmetric tilt boundary", "disorientation_deg": 60.8, "series": ["The resistance of grain boundaries in Ag (fcc): symmetric tilt about [1-10]", "The resistance of the Σ43 (335)[1-10] symmetric tilt boundary in cubic conductors"], "method": "Landauer transmission at zero bias between two semi-infinite perfect crystals, from plane-wave PAW DFT in our DFT code, in r²SCAN, PBEsol and LAK (the meta-GGA of Lebeda, Aschebrock and Kümmel), all on one structure. The junction's potential comes from a slab of 90 atoms, with about 15 Å or more of each crystal, k-points that span 38 Å or more, a Gaussian smearing of 0.1 eV and no search for lower electronic states. Each crystal's potential comes from a bulk run of its own. The plane waves fade out smoothly around 420 eV in r²SCAN, 330 eV in PBEsol and 570 eV in LAK. The conductance per area, G, is averaged over the electrons' energies at 300 K, with the atoms at rest, and is summed over 1,121 inequivalent k-points in r²SCAN, which the program refined. With G₁ and G₂ the perfect crystals' ballistic conductances, the specific resistance is 1/G − (1/G₁ + 1/G₂)/2, a formula that takes the arriving electrons' directions to be randomised. 1 fΩ m² is 10⁻¹⁵ Ω m². In r²SCAN, PBEsol and LAK we left out the program's second self-consistent run, at 300 K and on refined k-points.", "structure_found_by": "The clean boundary is flat, ordered and at 0 K. 10,634 trials on interatomic potentials, ranked by the learned potential PET-MAD, proposed its forms. r²SCAN relaxed the best in a periodic bicrystal, whose boundaries are about 14 Å apart, and this is the lowest that ended soundly, or the simplest that ties with it. It was then set between two perfect crystals at r²SCAN's lattice, which were held at the offset of that bicrystal's grains, and r²SCAN relaxed the 26 Å between them again, in a slab with about 7 Å or more of each.", "tests": "On 15 ordered grain boundaries in 11 conductors, 25 Å of each crystal in the slab changed the resistance by at most 0.5%. Relaxing a region about 10 Å thicker around each of those boundaries changed its resistance by at most 2%. As a second code, SIESTA with TBtrans repeated 200 of our smaller ordered boundaries in PBEsol, on the same structures and by the same formula. Of those, 95 had a guest, and 183 were drawn at random. It gave no result on 2 more. Our DFT code's whole resistance differed from SIESTA's by a median 1.3%, and by at most 20%.", "lab_check": "This method missed its lab check. As a share of what measured polycrystals show for each boundary crossed, which is itself uncertain by up to twofold, the median resistance of clean coincidence boundaries was about 90% in Al, 20% in Cu and 20% in Ni. Against less certain measurements it was about 50% in Au and 80% in Mo. Aluminium's coherent twin resisted 9 times as much as in its one measurement, in each of two programs. Earlier studies by this method missed too, as real boundaries in bulk metals resisted more than the calculated ones.", "doubts": ["Some of these results are doubtful; see the notes after them."], "results": {"r²SCAN": {"specific_resistance_fOhm_m2": 0.124, "conductance_per_fOhm_m2": 0.7818, "perfect_crystal's_ballistic_conductance_per_fOhm_m2": 0.865, "percent_of_channels_reflected": 9.66, "program's_estimate_of_the_k_sum's_error_in_the_conductance_percent": 0.3}, "PBEsol": {"specific_resistance_fOhm_m2": 0.138, "conductance_per_fOhm_m2": 0.7699, "perfect_crystal's_ballistic_conductance_per_fOhm_m2": 0.862, "percent_of_channels_reflected": 10.7, "program's_estimate_of_the_k_sum's_error_in_the_conductance_percent": 0.4}, "LAK": {"specific_resistance_fOhm_m2": 0.118, "conductance_per_fOhm_m2": 0.7872, "perfect_crystal's_ballistic_conductance_per_fOhm_m2": 0.867, "percent_of_channels_reflected": 9.26, "program's_estimate_of_the_k_sum's_error_in_the_conductance_percent": 0.3}}, "range_across_methods_as_percent_of_their_mean": 16.4, "resistivity_that_one_such_boundary_across_a_line_every_10_nm_would_add_uOhm_cm": {"r²SCAN": 1.24, "PBEsol": 1.38, "LAK": 1.18}, "copper_calculated_likewise": {"boundary": "Σ43 (335)[1-10] symmetric tilt boundary", "specific_resistance_fOhm_m2": {"r²SCAN": 0.14, "PBEsol": 0.139, "LAK": 0.145}, "this_boundary's_over_that": {"r²SCAN": 0.89, "PBEsol": 0.99, "LAK": 0.81}}, "the_boundary": {"about": "In r²SCAN, for the clean boundary in the periodic bicrystal. A bond joins atoms within 3.5 Å. An atom is disturbed if its neighbours lie, as a root mean square, over a tenth of the shortest bond from their places in either grain. The grains are distorted even in their middles, so the bicrystal's two boundaries interact. ", "lattice_constants_A": [4.105, 4.105, 4.105], "energy_J_m2": 0.387, "excess_volume_A3_per_A2": 0.12, "repeat's_area_A2": 27.6, "the_boundary's_plane_is": "no mirror or glide plane", "disturbed_atoms_per_nm2": 47.1, "net_bonds_missing_per_nm2": 3.6, "shortest_distances_A": {"bicrystal": {"Ag–Ag": 2.73}, "bulk": {"Ag–Ag": 2.9}}}, "its_electrons": {"method": "r²SCAN", "percent_reflected_at_0.15_eV_below_the_Fermi_level_at_it_and_0.15_eV_above": [8.8, 9.7, 11], "least_and_most_Bader_charge_e": {"between_the_crystals": {"Ag": [-0.03, 0.02]}, "in_the_lower_crystal": {"Ag": 0.0}}}, "structure": {"repeat_in_the_plane_A": [[2.9027, 0.0, 0.0], [-1.4514, 9.5172, 0.0]], "lower_crystal": {"fills_the_heights_below_A": 0.956, "vectors_A": [[-2.9027, 0.0, 0.0], [-1.4514, -9.5172, 0.0], [-1.4514, -2.4346, 0.626]], "atoms_A": [["Ag", 0.0, 0.39, 6.903]]}, "atoms_between_A": [["Ag", 1.451, 3.272, 1.277], ["Ag", 0.0, 0.844, 1.876], ["Ag", 0.0, 7.921, 2.507], ["Ag", 1.451, 5.488, 3.143], ["Ag", 0.0, 3.064, 3.797], ["Ag", 1.451, 0.64, 4.35], ["Ag", 1.451, 7.712, 4.996], ["Ag", 0.0, 5.282, 5.642], ["Ag", 1.451, 2.865, 6.332], ["Ag", 0.0, 0.442, 6.796], ["Ag", 0.0, 7.506, 7.498], ["Ag", 1.451, 5.099, 8.144], ["Ag", 0.0, 2.69, 8.914], ["Ag", 1.451, 0.262, 9.196], ["Ag", 1.451, 7.372, 10.044], ["Ag", 0.0, 4.992, 10.61], ["Ag", 0.0, 0.243, 11.556], ["Ag", 1.451, 2.683, 11.587], ["Ag", 0.0, 7.573, 12.702], ["Ag", 1.451, 5.155, 13.021], ["Ag", 1.451, 0.693, 13.878], ["Ag", 0.0, 3.119, 14.353], ["Ag", 0.0, 6.141, 15.229], ["Ag", 1.451, 8.592, 15.738], ["Ag", 1.451, 1.591, 16.476], ["Ag", 0.0, 4.002, 17.076], ["Ag", 1.451, 6.442, 17.693], ["Ag", 0.0, 8.877, 18.282], ["Ag", 0.0, 1.802, 18.96], ["Ag", 1.451, 4.241, 19.574], ["Ag", 0.0, 6.677, 20.187], ["Ag", 1.451, 9.107, 20.799], ["Ag", 1.451, 2.028, 21.45], ["Ag", 0.0, 4.465, 22.068], ["Ag", 1.451, 6.902, 22.688], ["Ag", 0.0, 9.337, 23.305], ["Ag", 0.0, 2.257, 23.945], ["Ag", 1.451, 4.692, 24.562], ["Ag", 0.0, 7.127, 25.183], ["Ag", 0.0, 0.044, 25.806], ["Ag", 1.451, 2.481, 26.44], ["Ag", 0.0, 4.918, 27.062]], "upper_crystal": {"fills_the_heights_above_A": 27.369, "vectors_A": [[2.9027, 0.0, 0.0], [1.4514, 9.5172, 0.0], [1.4514, 2.4346, 0.626]], "atoms_A": [["Ag", 1.451, 9.127, 20.796]]}}, "notes_on_the_results": {"doubts": ["A lower candidate was set aside, since its grains had distorted to their middles or its relaxation hadn't ended.", "The bicrystal in which it was searched was distorted even in its grains' middles, so thicker grains may have another form."]}, "run_times": ["r²SCAN relaxation between two leads, in our DFT code (64 atoms): 129 s on 32 vCPUs (Intel Xeon).", "r²SCAN transmission in our DFT code (90 atoms): 84 s on one H100.", "PBEsol transmission in our DFT code (90 atoms): 68 s on one H100.", "LAK transmission in our DFT code (90 atoms): 114 s on one H100."]}